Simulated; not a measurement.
{"formula": "Ag4GeO4", "space_group": "P-1", "property": "Bader charges", "method": {"name": "r²SCAN, with Bader's analysis of the density", "program": "our DFT code", "known_error": "In our tests on over 100 crystals, our DFT code's and VASP's mean charges of an element differed by 0.01 e in the median, and by about 0.3 e at most, in perchlorates, where our DFT code's match a calculation with all the electrons."}, "notes": ["Sites are numbered by element in the order of the structure's list, and are given only where an element's atoms differ by 0.05 e or more.", "A Bader charge is not an oxidation state: in a salt it's usually smaller, and in an alloy it also counts how the atoms share the space.", "Our own script averages the atoms' charges, and gives any maximum of the density on a bond between two like atoms of a non-metal or metalloid to those atoms.", "The remaining notes are on the crystal's structure and ground state.", "A real form can lie above another if it is made at high pressure or temperature. DFT can also misrank two forms, as r²SCAN puts rutile above anatase, and hcp Co above bcc.", "r²SCAN puts Cu's and Ag's filled d levels too high, so such a compound's gap is typically 0.8 to 1.5 eV too narrow, and can close."], "values": {"mean_charges_e": {"Ag": 0.59, "Ge": 2.39, "O": -1.19}, "charges_of_unlike_sites_e": {"Ag1": 0.62, "Ag2": 0.62, "Ag3": 0.58, "Ag4": 0.56, "Ag5": 0.57, "Ag6": 0.58, "Ag7": 0.6, "Ag8": 0.6}, "mean_basin_volumes_Å3": {"Ag": 18.3, "Ge": 7.7, "O": 12.5}}, "structure": {"cell": {"a": 6.475, "b": 8.466, "c": 10.089, "alpha": 107.22, "beta": 93.4, "gamma": 95.39}, "sites": [["Ag", "2i", 0.0191, 0.0161, 0.2485], ["Ag", "2i", 0.0509, 0.4227, 0.8603], ["Ag", "2i", 0.0892, 0.3634, 0.3703], ["Ag", "2i", 0.2273, 0.8226, 0.9143], ["Ag", "2i", 0.3229, 0.1823, 0.5268], ["Ag", "2i", 0.4128, 0.6016, 0.6686], ["Ag", "2i", 0.4436, 0.6525, 0.1618], ["Ag", "2i", 0.48, 0.9649, 0.7439], ["Ge", "2i", 0.199, 0.7699, 0.4412], ["Ge", "2i", 0.2771, 0.2483, 0.0603], ["O", "2i", 0.0478, 0.347, 0.5786], ["O", "2i", 0.0824, 0.355, 0.1543], ["O", "2i", 0.2214, 0.9519, 0.5868], ["O", "2i", 0.2222, 0.2203, 0.8826], ["O", "2i", 0.2422, 0.8248, 0.2898], ["O", "2i", 0.2802, 0.0578, 0.0984], ["O", "2i", 0.3866, 0.6385, 0.4661], ["O", "2i", 0.4801, 0.6243, 0.8881]], "relaxed_in": "r²SCAN", "starting_structure": "a measured one from the Crystallography Open Database"}, "ground_state": {"method": "r²SCAN", "program": "our DFT code", "energy_above_hull_meV_per_atom": 17, "magnetic_order": "none"}, "notes_on_the_results": {"notes": ["The remaining notes are on the crystal's structure and ground state.", "The crystal lies 17 meV per atom above another structure of this formula, one built by analogy in space group P4_2/n."]}, "run_times": {"this_property": ["Our DFT code, r²SCAN single point with Bader charges (36 atoms, 90 k-points): 58 s on 16 vCPUs (AMD EPYC)."]}}